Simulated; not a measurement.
{"formula": "SrGdAgTe3", "space_group": "Cmcm", "property": "magnetic ground state among collinear orders", "method": {"name": "r²SCAN+rVV10", "program": "dft", "known_error": "On compounds whose moments are Gd's in our tests, it told rightly whether a magnet has a net moment or is an antiferromagnet in 74 of 88, and gave a net moment to 14 of the 68 antiferromagnets. Its competing phases and elements may have used any of our builds. Put on one zero, their energies agreed within 0.13 meV per atom in nine of ten, but about one magnetic run in fifty ended in another state."}, "notes": ["The moments are spins alone, and a site's is that within a sphere whose radius is about 0.4 of its atom's shortest bond.", "The values with spin–orbit coupling rest on a further run, with no atom moved and the spins started along c. All the others leave it out.", "Without spin–orbit coupling, a narrow gap in r²SCAN+rVV10 of a compound of Sb, Te, Hg or Tl can be too wide as well as too narrow.", "With spin–orbit coupling a gap in r²SCAN+rVV10 is usually too narrow, so it needn't be nearer the real one than the gap without."], "caution": "Some of these results are doubtful; see the notes after them.", "values": {"magnetic_order": "antiferromagnetic", "kind_of_order_is_decided_in_this_method": false, "net_moment_μB_per_formula_unit": 0.0, "site_moments_μB": {"Gd": [7.03, -7.03]}, "with_spin_orbit": {"sizes_of_spin_moments_μB": {"Gd": 7.0}}, "without_it_on_the_same_k_points": {"sizes_of_spin_moments_μB": {"Gd": 7.02}}, "list_of_orders": [{"order": "the ground state's order (spins opposed in all of the Gd–Gd pairs at 4.42 Å, none at 5.70 Å and half at 7.67 Å)", "energy_meV_per_magnetic_atom": -0.6}, {"order": "spins opposed in all of the Gd–Gd pairs at 4.42 Å, half at 5.70 Å and half at 7.67 Å", "energy_meV_per_magnetic_atom": -0.4}, {"order": "spins opposed in none of the Gd–Gd pairs at 4.42 Å, half at 5.70 Å and all at 7.67 Å", "energy_meV_per_magnetic_atom": -0.3}, {"order": "spins opposed in none of the Gd–Gd pairs at 4.42 Å, none at 5.70 Å and all at 7.67 Å", "energy_meV_per_magnetic_atom": -0.3}, {"order": "parallel spins", "energy_meV_per_magnetic_atom": 0}]}, "structure": {"cell": {"a": 4.423, "b": 14.693, "c": 11.404}, "sites": [["Ag", "4c", 0, 0.4725, 0.25], ["Sr", "4c", 0, 0.7595, 0.25], ["Gd", "4a", 0, 0, 0], ["Te", "4c", 0, 0.0896, 0.25], ["Te", "8f", 0, 0.3566, 0.0576]], "relaxed_in": "r²SCAN+rVV10", "starting_structure": "a calculated one from the Alexandria database"}, "ground_state": {"method": "r²SCAN+rVV10", "program": "dft", "energy_above_hull_meV_per_atom": 0}, "notes_on_the_results": {"notes": ["By their coarse meshes of k-points, the list's energies can be several meV off.", "The lowest orders that were compared lie within 1 meV per magnetic atom of each other, so in this method the crystal would order only below about 10 K, if at all, unless other pairs of spins couple more strongly.", "The magnetic order is undecided, since the lowest states are too close to rank with confidence. One of them has a net moment of 7.0 μB per formula unit, and the values are for another. Spins are opposed in all of the Gd–Gd pairs at 4.42 Å and in none at 5.70 Å. The spins form alternating (110) layers, 4.2 Å apart.", "This is the lowest state found from nine collinear starts. The list's distances and energies, per Gd, are from rougher runs with fewer k-points, on the structure relaxed from parallel spins. With the full k-points, and relaxed only where that promised a gain, this state lies 0.3 meV per Gd below parallel spins. Relaxing this order promised next to no gain, so its structure is the one to which the parallel start relaxed. The gap depends on the order: in r²SCAN+rVV10 and on the same k-points, another state, with a net moment of 7.0 μB per formula unit, has a gap that is 0.29 eV narrower. The list leaves out further states, from −0.2 up.", "The ground state's band edges weren't searched for again with spin–orbit coupling, so its gap with that may be too wide."]}}